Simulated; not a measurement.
{"formula": "Cu6AuAl2", "space_group": "P-1", "property": "plasma frequency and Fermi velocity", "method": {"name": "r²SCAN", "program": "The DFT code and BoltzTraP2 26.3.1", "known_error": "In our tests on 28 metals, its plasma frequencies missed the measured ones by 13% in the median and were mostly too high, most of all in the magnets Fe and FeSn, at 1.7 and 2.6 times the measured."}, "notes": ["BoltzTraP2 interpolated the bands from 2706 irreducible k-points. The sums over the Fermi surface are at 300 K, without spin–orbit coupling. The plasma frequency is Drude's, unscreened. All electrons are taken to have one mean free path λ, which isn't calculated. Correlations that make electrons heavier are left out."], "values": {"plasma_frequency_eV": 7.5, "rms_fermi_velocity_1e5_m_per_s": 10.0, "resistivity_times_mean_free_path_1e-16_ohm_m2": 9.08, "lowest_plasma_frequency_eV": 7.26, "highest_plasma_frequency_eV": 7.74, "resistivity_times_mean_free_path_along_best_axis_1e-16_ohm_m2": 8.66, "resistivity_times_mean_free_path_along_worst_axis_1e-16_ohm_m2": 9.45}, "structure": {"cell": {"a": 4.461, "b": 4.574, "c": 5.962, "alpha": 83.03, "beta": 74.72, "gamma": 78.74}, "sites": [["Cu", "2i", 0.11, 0.2279, 0.5464], ["Cu", "2i", 0.2333, 0.4363, 0.1172], ["Cu", "2i", 0.3358, 0.66, 0.6608], ["Au", "1a", 0, 0, 0], ["Al", "2i", 0.4416, 0.8787, 0.2397]], "relaxed_in": "r²SCAN", "starting_structure": "a calculated one from the Alexandria database"}, "ground_state": {"method": "r²SCAN", "program": "dft", "energy_above_hull_meV_per_atom": 28, "magnetic_order": "none"}, "notes_on_the_results": {"notes": ["The plasma frequency is 7.74 eV at 20° from [1−10], 7.50 at 22° from [011] and 7.26 at 22° from [110], with a root mean square of 7.50. On their own k-mesh, these sums have 0.27 states per eV and atom at the Fermi level.", "The resistivity times λ is 8.66 × 10⁻¹⁶ Ω m² at 21° from [1−10], 9.18 at 22° from [1−1−1] and 9.45 at 18° from [110], with a harmonic mean of 9.08."]}, "run_times": {"this_property": ["r²SCAN single point with band energies, 7 runs (9 atoms, 432 k-points): from 15 s (bands at 364 k-points) to 24 s (bands at 902 k-points) on 16 vCPUs (AMD EPYC), summing to 2.4 min.", "BoltzTraP2, band interpolation and Boltzmann transport, 3 runs (9 atoms): from 12 s (5 bands, 364 irreducible k-points) to 38 s (6 bands, 2,706 irreducible k-points) on 4 vCPUs (AMD EPYC), summing to 65 s.", "Together these used 43 vCPU-minutes."]}}